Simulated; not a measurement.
{"formula": "ZrRuAu2", "space_group": "P4/mmm", "property": "optical response and colour of a metal", "method": {"name": "r²SCAN", "program": "dft", "known_error": "In our tests on 21 metals, its reflectance near 633 nm missed the measured one by 4 percentage points in the median, but by 19 to 28 in copper, TiN and AuAl₂, and in an earlier test by 38 in VN."}, "notes": ["The spectrum is that of independent particles, without local fields or spin–orbit coupling. The free electrons' damping isn't calculated, but taken as 0.1 eV. The transitions between bands are smeared by 0.1 eV, and their lifetimes, which would smooth peaks and dips, are left out.", "A reflectance is a flat surface's at normal incidence, and the colour is that of its mirror reflection in daylight. They and ε are means over polarisations. The film is free-standing and has that mean ε, and the sunlight is AM1.5G. The sphere is far smaller than the wavelength, and a value for a range is a mean over photon energy.", "r²SCAN puts the filled d bands of Au too high, so any transitions from them begin too low, in a true metal by some tenths of an eV.", "The lowest plasmon is taken as the first energy at which ε₁ rises through zero with an ε₂ under 2, or under 5 if that zero is sharp. The strongest peak of energy loss can lie far higher. Over 8 eV ε₁ often grazes zero, so the plasmon can be many eV wide, and another zero could have counted. Its energy hasn't been tested against measurement."], "structure": {"cell": {"a": 3.924, "c": 4.386}, "sites": [["Zr", "1a", 0, 0, 0], ["Ru", "1c", 0.5, 0.5, 0], ["Au", "2e", 0, 0.5, 0.5]], "relaxed_in": "r²SCAN", "starting_structure": "a calculated one from the Alexandria database"}, "values": {"unscreened_plasma_energy_of_free_electrons_eV": 2.57, "polarisation_of_plasmon_and_onset": "none, as they are those of the mean ε", "lowest_plasmon_eV": 12.47, "interband_onset_eV": null, "reflectance_percent": {"450 nm": 69, "550 nm": 66, "633 nm": 65, "650 nm": 64}, "permittivity_at_633_nm": {"ε1": 17, "ε2": 51}, "interband_ε2": {"0.5 eV": 16, "0.75 eV": 26, "1 eV": 26, "1.25 eV": 28, "1.5 eV": 34, "2 eV": 50, "3 eV": 20, "5 eV": 7.5}, "colour_CIELAB": {"L*": 85, "a*": -1, "b*": -3, "C*": 3}, "sunlight_absorbed_by_an_opaque_piece_percent": 39, "daylight_through_a_10_nm_film_percent": 7, "width_of_hyperbolic_range_eV": 0.0, "absorption_of_a_small_sphere_in_water_um2_per_um3": {"400 to 700 nm": 7.1, "700 to 1350 nm": 1.9}, "mean_interband_ε2_from_800_to_2500_nm": 26}, "ground_state": {"method": "r²SCAN", "program": "dft", "energy_above_hull_meV_per_atom": 63, "magnetic_order": "none"}, "notes_on_the_results": {"notes": ["The free electrons' plasma energy is 2.57 eV (2.5 across c and 2.6 along c). The mean ε₁ first rises through zero at 0.34 eV, but with an ε₂ of 27 that is too damped to count as a plasmon. The lowest zero that is sharp, or has little loss, is the plasmon at 12.47 eV.", "Up to 8 eV, the mean ε₂ of the transitions between bands has local peaks of 50 at 2.0 eV and 6.8 at 7.5 eV. It is already over 1 at 0.3 eV, the lowest energy that is looked at, so no onset is given. A clear window, in which it stays under 1 just above the plasmon, is looked for only where the plasmon lies under 5 eV.", "At 633 nm, depending on the polarisation, it reflects 65% across c and 63% along c, a contrast of 2 points.", "The absorption of a small sphere of it in water has no strong, clear peak between 0.5 and 5 eV, but rises to 65 μm² per μm³ by 5 eV. The sphere's plasmon needs ε₁ near −3.5 and a small ε₂.", "From 5.02 eV to 6.76 eV, ε₁ is negative for one polarisation and positive for another, and that is the widest of several such stretches. But to count as hyperbolic it has to be larger in size than ε₂ in both, and no such range is 0.05 eV wide. Within that stretch it comes nearest at 5.92 eV, where ε is −2.6 + 5.0i across c and 1.2 + 6.0i along c."]}, "run_times": {"this_property": ["r²SCAN single point with independent-particle optics (4 atoms, 864 k-points, 66 bands, k·p interpolation between the k-points): 56 s on 4 vCPUs (AMD EPYC)."]}}